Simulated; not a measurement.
{"formula": "K2NaOCl", "space_group": "Amm2", "property": "Bader charges", "method": {"name": "r²SCAN+rVV10, with Bader's analysis of the density", "program": "our DFT code", "known_error": "In our tests on over 100 crystals, our DFT code's and VASP's mean charges of an element differed by 0.01 e in the median, and by about 0.3 e at most, in perchlorates, where our DFT code's match a calculation with all the electrons."}, "notes": ["A Bader charge is not an oxidation state: in a salt it's usually smaller, and in an alloy it also counts how the atoms share the space.", "Our own script averages the atoms' charges, and gives any maximum of the density on a bond between two like atoms of a non-metal or metalloid to those atoms.", "The remaining notes are on the crystal's structure and ground state.", "The gap in r²SCAN+rVV10 is typically 20 to 30% too narrow, by our tests."], "values": {"mean_charges_e": {"K": 0.8, "Na": 0.83, "O": -1.55, "Cl": -0.89}, "mean_basin_volumes_Å3": {"K": 21.7, "Na": 11.4, "O": 21.9, "Cl": 41.1}}, "structure": {"cell": {"a": 4.36, "b": 7.349, "c": 7.348}, "sites": [["K", "4d", 0, 0.2491, 0], ["Na", "2b", 0.5, 0, 0.2534], ["O", "2a", 0, 0, 0.2507], ["Cl", "2b", 0.5, 0, 0.7482]], "relaxed_in": "r²SCAN+rVV10", "starting_structure": "a calculated one, made by putting other elements into a structure from the Materials Project or the Crystallography Open Database and relaxing it with the learned potential PET-OMat"}, "ground_state": {"method": "r²SCAN+rVV10", "program": "our DFT code", "energy_above_hull_meV_per_atom": 61, "magnetic_order": "none"}, "notes_on_the_results": {"notes": ["The remaining notes are on the crystal's structure and ground state.", "The crystal's structure is within 0.1 Å of space group P4/mmm."]}, "run_times": {"this_property": ["Our DFT code, r²SCAN+rVV10 single point with Bader charges (5 atoms, 300 k-points): 14 s on 4 vCPUs (Intel Xeon)."]}}